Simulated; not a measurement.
{"formula": "Ca5In2Sb6", "space_group": "Pbam", "property": "electric field gradients and quadrupole couplings", "method": {"name": "r²SCAN+rVV10", "program": "dft", "known_error": "In our tests on 74 crystals, 83 quadrupole couplings of various elements lay typically 10% from the measured ones, and within 25% four times in five, though small ones can be far off."}, "notes": ["The gradients are for atoms at rest. Vzz is the tensor's principal value of largest size. A coupling is the size of eQVzz/h, for the isotope's tabulated quadrupole moment Q (Stone, IAEA, INDC(NDS)-0833, 2021). A site's number counts its element's sites in the structure's order.", "Spin–orbit coupling is left out, which can move the gradients at and beside In and Sb. In our tests it moved some heavy elements' by next to nothing, and Bi's in Bi₂Se₃ by over half.", "The remaining notes are on the crystal's structure and ground state.", "The ground state's band edges weren't searched for again with spin–orbit coupling, so its gap with that may be too wide. The ground state's two gaps alone don't show whether spin–orbit coupling has inverted the bands."], "caution": "Some of these results are doubtful; see the notes after them.", "structure": {"cell": {"a": 12.085, "b": 14.233, "c": 4.564}, "sites": [["Ca", "2a", 0, 0, 0], ["Ca", "4g", 0.0904, 0.2478, 0], ["Ca", "4g", 0.1772, 0.5148, 0], ["In", "4h", 0.1634, 0.7135, 0.5], ["Sb", "4g", 0.1625, 0.8295, 0], ["Sb", "4h", 0.037, 0.4044, 0.5], ["Sb", "4h", 0.1504, 0.093, 0.5]], "relaxed_in": "r²SCAN+rVV10", "starting_structure": "a calculated one from the Materials Project"}, "values": {"sites": {"Ca1": {"Vzz_1e21_V_per_m2": 1.13, "asymmetry": 0.74, "isotope": "43Ca", "quadrupole_coupling_size_MHz": 1.12, "highest_NQR_line_MHz": 0.225}, "Ca2": {"Vzz_1e21_V_per_m2": -1.22, "asymmetry": 0.03, "isotope": "43Ca", "quadrupole_coupling_size_MHz": 1.2, "highest_NQR_line_MHz": 0.258}, "Ca3": {"Vzz_1e21_V_per_m2": 1.55, "asymmetry": 0.35, "isotope": "43Ca", "quadrupole_coupling_size_MHz": 1.53, "highest_NQR_line_MHz": 0.323}, "In": {"Vzz_1e21_V_per_m2": 6.86, "asymmetry": 0.34, "isotope": "115In", "quadrupole_coupling_size_MHz": 128, "highest_NQR_line_MHz": 21.1}, "Sb1": {"Vzz_1e21_V_per_m2": -27.4, "asymmetry": 0.58, "Vzz_axis": "at 86° to its shortest bond (to In)", "isotope": "121Sb", "quadrupole_coupling_size_MHz": 360, "highest_NQR_line_MHz": 102}, "Sb2": {"Vzz_1e21_V_per_m2": 36.4, "asymmetry": 0.82, "Vzz_axis": "towards a neighbouring Sb", "isotope": "121Sb", "quadrupole_coupling_size_MHz": 477, "highest_NQR_line_MHz": 130}, "Sb3": {"Vzz_1e21_V_per_m2": 20.4, "asymmetry": 0.33, "Vzz_axis": "towards a neighbouring In", "isotope": "121Sb", "quadrupole_coupling_size_MHz": 268, "highest_NQR_line_MHz": 78.7}}}, "ground_state": {"method": "r²SCAN+rVV10", "program": "dft", "energy_above_hull_meV_per_atom": 0, "magnetic_order": "none"}, "notes_on_the_results": {"notes": ["By Löwdin's projections, Sb1's p orbital along the axis of Vzz holds 1.49 electrons, and the two across it 1.16 each on average; Sb2's p orbital along the axis of Vzz holds 0.98 electrons, and the two across it 1.40 each on average; Sb3's p orbital along the axis of Vzz holds 1.18 electrons, and the two across it 1.45 each on average. These counts move charge from anions to cations, so they compare only between sites with like neighbours, and to about 0.03 electron. In our tests such counts followed large changes of a gradient, but not always those of about 10%.", "Where the asymmetry is near 1, Vzz's sign and axis say little.", "The remaining notes are on the crystal's structure and ground state.", "In r²SCAN+rVV10, a gap as narrow as this crystal's is often half the real one, or less."]}, "run_times": {"this_property": ["r²SCAN+rVV10 single point with electric field gradients (26 atoms, 60 k-points): 23 s on 16 vCPUs (AMD EPYC).", "r²SCAN+rVV10 single point (26 atoms, 60 k-points): 30 s on 16 vCPUs (AMD EPYC).", "Together these used 14 vCPU-minutes."]}}